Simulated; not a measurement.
{"formula": "Zr2Si", "space_group": "Pnma", "property": "relaxed structure and formation energy", "method": {"name": "r²SCAN", "program": "dft", "known_error": "On alloys and other crystals with few anions or none in our tests, it missed measured formation enthalpies by 0.05 eV per atom and volumes by 1.5% on average. Its competing phases and elements may have used any of our builds. Put on one zero, their energies agreed within 0.13 meV per atom in nine of ten, but about one magnetic run in fifty ended in another state."}, "notes": ["The hull is built from a list of measured and predicted phases of these elements, in the same method. Most of those were relaxed by a learned potential and then loosely by DFT, which in a few left the potential's cell as it was.", "In our tests the cohesive energies of 22 transition metals missed by 0.4 eV per atom on average, and a compound carries its elements' errors in proportion.", "The states at the Fermi level are averaged over about 0.1 eV.", "A label such as Zr1 counts that element's sites, in the structure's order.", "The formation energy is relative to ω-Zr (lower in r²SCAN than its usual form) and diamond Si."], "caution": "Some of these results are doubtful; see the notes after them.", "structure": {"cell": {"a": 7.122, "b": 3.869, "c": 8.649}, "sites": [["Zr", "4c", 0.0429, 0.25, 0.1664], ["Zr", "4c", 0.1355, 0.25, 0.5646], ["Si", "4c", 0.2428, 0.25, 0.8669]], "relaxed_in": "r²SCAN", "before_relaxation": {"source": "a calculated one from the Open Quantum Materials Database", "space_group": "Pnma", "cell": {"a": 5.961, "b": 4.461, "c": 8.765}, "sites": [["Zr", "4c", 0.0873, 0.25, 0.1908], ["Zr", "4c", 0.1539, 0.25, 0.5438], ["Si", "4c", 0.1957, 0.25, 0.8659]]}}, "values": {"formation_energy_eV_per_atom": -0.705, "energy_above_hull_meV_per_atom": 122, "cohesive_energy_eV_per_atom": 6.05, "band_gap_eV": 0.0, "states_at_fermi_level_per_eV_per_atom": 0.73, "unenhanced_sommerfeld_coefficient_mJ_per_K2_per_mol_of_atoms": 1.72, "density_g_per_cm3": 5.87, "volume_Å3_per_atom": 19.86, "magnetic_order": "antiferromagnetic", "kind_of_order_is_decided_in_this_method": false, "net_moment_μB_per_formula_unit": 0.0, "dimensions_of_bonding": 3, "is_polar": false, "nearest_neighbours_Å": {"Zr–Si": 2.72}, "neighbours": {"Zr1": "5 Si (2 at 2.82, 1 at 2.96 and 2 at 3.01 Å) and 8 Zr at 3.12 to 3.52 Å", "Zr2": "4 Si (3 at 2.72 and 1 at 2.86 Å) and 8 Zr at 2.95 to 3.52 Å", "Si": "9 Zr at 2.72 to 3.01 Å"}, "shortest_distances_of_other_pairs_Å": {"Si–Si": 3.87}, "lowest_mixture_of_other_formulas": [{"formula": "Zr3Si2", "space_group": "P4/mbm", "share_of_atoms": 0.556, "formation_energy_eV_per_atom": -0.928, "structure_is_from": "the Materials Project"}, {"formula": "Zr3Si", "space_group": "P4_2/n", "share_of_atoms": 0.444, "formation_energy_eV_per_atom": -0.596, "structure_is_from": "the Materials Project"}], "energy_above_that_mixture_meV_per_atom": 76}, "measured": ["Measured on Zr2Si (tetragonal, I4/mcm): band gap 0 eV (metallic, no gap).", "Measured on Zr2Si (C16, I4/mcm): density 6 g/cm³.", "Measured on Zr2Si (I4/mcm): density 5.99 g/cm³.", "Measured on Zr2Si (I4/mcm): formation enthalpy -210 kJ/mol, or -0.724 eV/atom (298 K).", "Measured on Zr2Si (tetragonal, I4/mcm): formation enthalpy -208.5 kJ/mol.", "Measured on Zr2Si (CuAl2 type, I4/mcm): formation enthalpy -50 kcal/mol (298 K).", "Measured on Zr2Si (I4/mcm): volume 19.39 Å³/atom (diffraction)."], "notes_on_the_results": {"notes": ["DFT reaches this structure both by itself and after a learned potential has taken the relaxation's first steps. No distortion of lower symmetry was looked for, except any that an order of spins or orbitals brings, so the crystal may be unstable against one.", "The crystal's relaxation moved far from the starting structure.", "The crystal lies 122 meV per atom above another structure of this formula, a measured one (COD 2310931) in space group I4/mcm. That structure has a formation energy of −0.827 eV per atom and 19.4 Å³ per atom, and is listed with 6 atoms in its primitive cell. On its own mesh of k-points, that structure's gap is zero in r²SCAN.", "The magnetic order is undecided, since the lowest states are too close to rank with confidence. DFT often gives a metal weak moments that the real one lacks, so this one's may not be real."]}, "run_times": {"relaxation_and_ground_state": ["The learned potential PET-MAD, first guess at the structure, which DFT may not use (12 atoms): 15 s on 4 vCPUs (AMD EPYC).", "r²SCAN single point, 3 runs (12 atoms): from 17 s (36 k-points, spin-polarised) to 29 s (200 k-points, light settings) on 4 vCPUs (Intel Xeon), summing to 65 s.", "r²SCAN single point, 24 runs (spin-polarised): from 6 s (12 atoms, 192 k-points, light settings) to 1.9 min (24 atoms, 90 k-points, light settings) on 16 vCPUs, summing to 14 min.", "r²SCAN relaxation (12 atoms, 168 k-points, spin-polarised, 7 steps): 46 s on 16 vCPUs (Intel Xeon).", "r²SCAN relaxation, 2 runs (12 atoms): 23 s (60 k-points, 3 steps) and 32 s (72 k-points, 10 steps) on 4 vCPUs (Intel Xeon).", "r²SCAN single point with band energies (12 atoms, 360 k-points, bands at 288 k-points, spin-polarised): 75 s on 16 vCPUs (Intel Xeon).", "Together these used 4.4 vCPU-hours."]}}